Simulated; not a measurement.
{"material": "Pm-3n V₃Sb(100) on Cmcm ScSi(001)", "family": "joints between two conductors", "design": {"substrate": "ScSi", "film": "V3Sb", "fit": 1}, "method": "One abrupt interface between two stoichiometric slabs in vacuum, at 0 K, with the film strained to the substrate. Indices are on the axes of each space group's standard setting. Each crystal was relaxed beforehand in r²SCAN+rVV10 in VASP. The learned potential PET-MAD ranked its faces and endings, and with D3 chose the arrangement, and but for magnetic metals and some other magnets set the film's thinning and inner displacements and each slab's far face, which DFT holds as they are. r²SCAN+rVV10 in our DFT code (PAW, 480 eV, dipole correction) relaxed up to 6 Å on each side of the interface, and the same atoms of each slab alone, for up to three pairs of endings. The values are those of the pair with the highest work of separation less the cost of its two cuts, which is the potential's less what the bare slabs gain in DFT.", "check_against_measurements": {"summary": "The works were compared with published values for 30 pairs. The 6 pairs of solid elements, whose values rest on estimated surface energies, were 0.27 J/m² off (root mean square), but the 24 of a metal on a carbide, nitride or boride, mostly measured as liquid drops and then raised by 28% (the median by which the solid metals' calculated surface energies exceed their liquids' measured surface tensions), were 1.3 J/m² too high on average, and their differences hardly beat predicting none (1.15 against 1.26 J/m²). The work functions of 41 faces, nearly all of elements, were 0.31 eV off, and 0.11 eV too low on average. Works between other compounds, and the distance, are unchecked. About a fifth of the library was added after this comparison: most of its magnets, ordered alloys and semimetals, every crystal of over 24 atoms, and those with Pr, Nd or a noble gas.", "properties": {"work of separation": {"bar": "missed, with an error in a change of 1.18 J/m², against a bar of 0.45 and 1.44 for predicting no change", "least_change_taken_as_resolved": "1.45 J/m²"}, "contact potential": {"bar": "missed, with an error in a change of 0.41 eV, against a bar of 0.30 and 0.82 for predicting no change", "least_change_taken_as_resolved": "0.45 eV"}}}, "warnings": ["Nothing tests how far the two crystals would react in time, or whether this interface could be grown. Other faces, endings or oxygen contents can give very different values."], "substrate": {"formula": "ScSi", "space_group": "Cmcm", "lattice_lengths_A": [3.986, 9.885, 3.663], "face": "(001)", "cells_in_the_ending": 1, "outer_planes_before_relaxing": "ScSi, ScSi at 1.8 Å", "on_the_relaxed_bare_face": "each element's outermost atom lies at a depth of 0.0 Å for Si and 0.1 Å for Sc", "bare_work_function_eV": 3.73}, "film": {"formula": "V3Sb", "space_group": "Pm-3n", "lattice_lengths_A": [4.899, 4.899, 4.899], "face": "(100)", "cells_in_the_ending": 1, "outer_planes_before_relaxing": "V, V₂Sb at 1.2 Å, V at 2.4 Å", "on_the_relaxed_bare_face": "each element's outermost atom lies at a depth of 0.0 Å for V and 0.9 Å for Sb", "note": "The lattice lengths are the unstrained crystal's, and the bare levels the strained film's.", "bare_work_function_eV": 3.5}, "fit": "4 cells of V₃Sb(100) on 5 of ScSi(001), with [001] along [010], in 98.5 Å² and 150 atoms; the film is strained by +1.7% and +0.9% in the plane and −0.5% along its normal", "values": {"work_of_separation_J_per_m2": 3.03, "shortest_distance_across_A": 2.36, "contact_potential_eV": -0.23}, "standard_errors": {}, "definitions": {"work_of_separation_J_per_m2": "The energy to part the interface into two relaxed slabs, with the film still strained.", "shortest_distance_across_A": "The shortest distance between an atom of the substrate and one of the film.", "contact_potential_eV": "The film's work function less the substrate's, on the bare faces that join."}, "search": ["the learned potential PET-MAD, with D3's dispersion, relaxed 32 placings of 2 pairs of endings, and has a work of separation of 3.37 J/m² for this one", "ScSi ends, before relaxing and in one cell of its face, in ScSi, ScSi at 1.8 Å", "V₃Sb ends, before relaxing and in one cell of its face, in V, V₂Sb at 1.2 Å, V at 2.4 Å"], "other_endings": ["in the same DFT with V₃Sb ending in V₂Sb, V at 1.2 Å, V₂Sb at 2.4 Å, which ranks 0.96 J/m² behind: contact potential +0.32 eV and work of separation 2.11 J/m², with a bare work function of 4.05 eV for V₃Sb and V–Si nearest across (its joined cell's furthest atom, of V, moved 0.39 Å)"], "bonding": "shortest distance across 2.36 Å (V–Si, the film's atom first); contacts within 1.17 times their covalent radii and 0.7 Å of both atoms' shortest: V–Si 15.2 per nm² at 2.36–2.94 Å, V–Sc 12.2 per nm² at 2.39–3.08 Å, Sb–Si 2.0 per nm² at 2.90 Å, Sb–Sc 4.1 per nm² at 2.93–3.15 Å", "structure": {"cell_A": [[0.0, 9.885, 0.0], [-9.965, 4.942, 0.0], [0.0, 0.0, 38.4]], "symbols": "Sc Si Sc Si Sc Si Sc Si Sc Si Sc Si Sc Si Sc Si Sc Si Sc Si Sc Si Sc Si Sc Si Sc Si Sc Si Sc Si Sc Si Sc Si Sc Si Sc Si Sc Si Sc Si Sc Si Sc Si Sc Si Sc Si Sc Si Sc Si Sc Si Sc Si Sc Si Sc Si Sc Si Sc Si Sc Si V V Sb V V V Sb V V V Sb V V V Sb V V V Sb V V V Sb V V V Sb V V V Sb V V V Sb V V V Sb V V V Sb V V V Sb V V V Sb V V V Sb V V V Sb V V V Sb V V V Sb V V V Sb V V V Sb V V V Sb V", "substrate_atoms": 70, "positions_from_the_learned_potential_A": [[-5.98, 3.58, 7.62], [-5.98, 10.48, 7.5], [-3.99, 11.24, 9.37], [-3.99, 4.14, 9.41], [-5.98, 3.53, 11.24], [-5.98, 10.65, 11.24], [-3.99, 11.26, 13.05], [-3.99, 4.15, 13.05], [-5.97, 3.51, 14.85], [-6.0, 10.66, 14.88], [-3.99, 11.24, 16.7], [-3.99, 4.06, 16.67], [-6.09, 3.41, 18.37], [-6.13, 10.56, 18.72], [-3.99, 8.52, 7.62], [-3.99, 5.54, 7.5], [-1.99, 6.3, 9.37], [-1.99, 9.08, 9.41], [-3.99, 8.47, 11.24], [-3.99, 5.71, 11.24], [-1.99, 6.32, 13.05], [-1.99, 9.09, 13.05], [-3.99, 8.48, 14.89], [-3.99, 5.72, 14.86], [-2.09, 6.28, 16.71], [-1.93, 9.08, 16.69], [-3.99, 8.72, 18.35], [-3.99, 5.23, 18.75], [-1.99, 3.58, 7.62], [-1.99, 10.48, 7.5], [-9.96, 6.3, 9.37], [-9.96, 9.08, 9.41], [-1.99, 3.53, 11.24], [-1.99, 10.65, 11.24], [-9.96, 6.32, 13.05], [-0.0, 4.15, 13.05], [-2.0, 3.51, 14.85], [-1.97, 10.66, 14.88], [-9.91, 6.28, 16.7], [-9.95, 9.02, 16.6], [-1.89, 3.41, 18.37], [-1.84, 10.56, 18.72], [-0.0, 8.52, 7.62], [-9.96, 10.48, 7.5], [-7.97, 11.24, 9.37], [-7.97, 4.14, 9.41], [-0.0, 8.47, 11.24], [-0.0, 5.71, 11.24], [-7.97, 11.26, 13.05], [-7.97, 4.15, 13.05], [-0.01, 8.46, 14.84], [-0.03, 5.72, 14.87], [-8.03, 11.22, 16.7], [-7.99, 4.08, 16.6], [-9.93, 13.42, 18.5], [-0.21, 5.51, 18.51], [-7.97, 8.52, 7.62], [-7.97, 5.54, 7.5], [-5.98, 6.3, 9.37], [-5.98, 9.08, 9.41], [-7.97, 8.47, 11.24], [-7.97, 5.71, 11.24], [-5.98, 6.32, 13.05], [-5.98, 9.09, 13.05], [-7.96, 8.46, 14.84], [-7.94, 5.72, 14.87], [-5.89, 6.28, 16.71], [-6.04, 9.08, 16.69], [-8.01, 8.49, 18.49], [-7.76, 5.51, 18.52], [-5.24, 9.65, 30.5], [-7.73, 9.65, 30.5], [-6.48, 12.12, 30.9], [-3.99, 2.24, 29.57], [-6.48, 10.88, 28.34], [-6.48, 3.48, 28.34], [-3.99, 9.65, 28.2], [-3.99, 2.24, 27.08], [-5.24, 9.65, 25.85], [-7.72, 9.65, 25.85], [-6.48, 12.12, 25.85], [-3.99, 2.24, 24.65], [-6.48, 10.86, 23.45], [-6.48, 3.52, 23.48], [-3.99, 9.66, 23.45], [-3.99, 2.22, 22.24], [-5.16, 9.63, 20.98], [-7.67, 9.74, 21.12], [-6.34, 12.25, 21.09], [-3.99, 11.58, 19.73], [-5.24, 4.71, 30.5], [-7.73, 4.71, 30.5], [-6.48, 7.18, 30.9], [-3.99, 7.18, 29.57], [-6.48, 5.94, 28.34], [-6.48, 8.42, 28.34], [-3.99, 4.71, 28.2], [-3.99, 7.18, 27.08], [-5.24, 4.71, 25.85], [-7.72, 4.71, 25.85], [-6.48, 7.18, 25.85], [-3.99, 7.18, 24.68], [-6.49, 5.95, 23.42], [-6.49, 8.44, 23.45], [-3.99, 4.71, 23.43], [-3.99, 7.18, 22.25], [-5.2, 4.83, 20.98], [-7.83, 4.68, 20.93], [-6.6, 7.19, 20.96], [-3.99, 7.18, 20.18], [-0.26, 9.65, 30.5], [-2.74, 9.65, 30.5], [-1.5, 2.24, 30.9], [-8.97, 7.18, 29.57], [-1.5, 1.0, 28.34], [-1.5, 3.48, 28.34], [-8.97, 4.71, 28.2], [-8.97, 7.18, 27.08], [-0.26, 9.65, 25.85], [-2.73, 9.65, 25.85], [-1.5, 2.24, 25.85], [-8.97, 7.19, 24.63], [-1.5, 0.98, 23.45], [-1.5, 3.52, 23.48], [-8.95, 4.72, 23.44], [-9.06, 7.18, 22.15], [-0.31, 9.74, 21.12], [-2.81, 9.64, 20.99], [-1.64, 2.36, 21.09], [-9.5, 6.52, 19.74], [-0.26, 4.71, 30.5], [-2.74, 4.71, 30.5], [-1.5, 7.18, 30.9], [-8.97, 12.12, 29.57], [-1.5, 5.94, 28.34], [-1.5, 8.42, 28.34], [-8.97, 9.65, 28.2], [-8.97, 12.12, 27.08], [-0.26, 4.71, 25.85], [-2.73, 4.71, 25.85], [-1.5, 7.18, 25.85], [-8.97, 12.13, 24.63], [-1.49, 5.94, 23.42], [-1.49, 8.44, 23.45], [-8.99, 9.66, 23.44], [-8.88, 12.12, 22.15], [-0.15, 4.68, 20.93], [-2.78, 4.83, 20.97], [-1.38, 7.19, 20.96], [-8.44, 11.46, 19.74]], "relaxed_positions_A": [[-5.98, 3.58, 7.62], [-5.98, 10.48, 7.5], [-3.99, 11.24, 9.37], [-3.99, 4.14, 9.41], [-5.98, 3.53, 11.24], [-5.98, 10.65, 11.24], [-3.99, 11.26, 13.05], [-3.99, 4.15, 13.05], [-5.98, 3.55, 14.88], [-6.0, 10.69, 14.91], [-3.99, 11.26, 16.75], [-3.99, 4.07, 16.73], [-6.11, 3.44, 18.44], [-6.13, 10.59, 18.82], [-3.99, 8.52, 7.62], [-3.99, 5.54, 7.5], [-1.99, 6.3, 9.37], [-1.99, 9.08, 9.41], [-3.99, 8.47, 11.24], [-3.99, 5.71, 11.24], [-1.99, 6.32, 13.05], [-1.99, 9.09, 13.05], [-3.99, 8.53, 14.93], [-3.99, 5.75, 14.89], [-2.08, 6.28, 16.75], [-1.94, 9.11, 16.75], [-3.99, 8.71, 18.42], [-3.99, 5.23, 18.8], [-1.99, 3.58, 7.62], [-1.99, 10.48, 7.5], [-9.96, 6.3, 9.37], [-9.96, 9.08, 9.41], [-1.99, 3.53, 11.24], [-1.99, 10.65, 11.24], [-9.96, 6.32, 13.05], [0.0, 4.15, 13.05], [-1.99, 3.55, 14.88], [-1.97, 10.69, 14.91], [-9.89, 6.3, 16.76], [-9.93, 9.03, 16.65], [-1.87, 3.44, 18.44], [-1.85, 10.59, 18.82], [-0.0, 8.52, 7.62], [-9.96, 10.48, 7.5], [-7.97, 11.24, 9.37], [-7.97, 4.14, 9.41], [-0.0, 8.47, 11.24], [-0.0, 5.71, 11.24], [-7.97, 11.26, 13.05], [-7.97, 4.15, 13.05], [-0.02, 8.51, 14.87], [-0.03, 5.74, 14.89], [-8.05, 11.24, 16.76], [-8.01, 4.09, 16.65], [-9.92, 13.47, 18.55], [-0.2, 5.52, 18.57], [-7.97, 8.52, 7.62], [-7.97, 5.54, 7.5], [-5.98, 6.3, 9.37], [-5.98, 9.08, 9.41], [-7.97, 8.47, 11.24], [-7.97, 5.71, 11.24], [-5.98, 6.32, 13.05], [-5.98, 9.09, 13.05], [-7.95, 8.5, 14.87], [-7.94, 5.74, 14.89], [-5.89, 6.28, 16.75], [-6.03, 9.11, 16.75], [-8.01, 8.52, 18.55], [-7.77, 5.53, 18.56], [-5.24, 9.66, 30.59], [-7.73, 9.66, 30.59], [-6.48, 12.13, 30.99], [-3.99, 2.25, 29.66], [-6.48, 10.89, 28.43], [-6.48, 3.48, 28.43], [-3.99, 9.66, 28.29], [-3.99, 2.24, 27.17], [-5.24, 9.66, 25.95], [-7.72, 9.65, 25.95], [-6.48, 12.13, 25.95], [-3.99, 2.24, 24.75], [-6.48, 10.88, 23.52], [-6.48, 3.52, 23.58], [-3.99, 9.66, 23.54], [-3.99, 2.21, 22.31], [-5.17, 9.63, 21.07], [-7.64, 9.77, 21.2], [-6.34, 12.27, 21.17], [-3.99, 11.65, 19.79], [-5.24, 4.72, 30.59], [-7.73, 4.71, 30.59], [-6.48, 7.19, 30.99], [-3.99, 7.19, 29.66], [-6.48, 5.95, 28.43], [-6.48, 8.42, 28.43], [-3.99, 4.71, 28.29], [-3.99, 7.18, 27.17], [-5.24, 4.72, 25.95], [-7.72, 4.71, 25.95], [-6.48, 7.19, 25.95], [-3.99, 7.17, 24.77], [-6.48, 5.95, 23.51], [-6.49, 8.43, 23.52], [-3.99, 4.69, 23.5], [-3.99, 7.17, 22.34], [-5.21, 4.84, 21.02], [-7.86, 4.68, 20.96], [-6.59, 7.2, 21.04], [-3.99, 7.18, 20.26], [-0.26, 9.66, 30.59], [-2.74, 9.66, 30.59], [-1.5, 2.24, 30.99], [-8.97, 7.19, 29.66], [-1.5, 1.0, 28.43], [-1.5, 3.48, 28.43], [-8.97, 4.71, 28.29], [-8.97, 7.18, 27.17], [-0.26, 9.66, 25.95], [-2.73, 9.65, 25.95], [-1.5, 2.24, 25.95], [-8.97, 7.18, 24.72], [-1.49, 0.99, 23.52], [-1.5, 3.52, 23.58], [-8.95, 4.72, 23.52], [-9.06, 7.17, 22.22], [-0.33, 9.77, 21.2], [-2.81, 9.64, 21.07], [-1.64, 2.39, 21.17], [-9.48, 6.58, 19.81], [-0.26, 4.72, 30.59], [-2.74, 4.71, 30.59], [-1.5, 7.19, 30.99], [-8.97, 12.13, 29.66], [-1.5, 5.95, 28.43], [-1.5, 8.42, 28.43], [-8.97, 9.66, 28.29], [-8.97, 12.13, 27.17], [-0.26, 4.72, 25.95], [-2.73, 4.71, 25.95], [-1.5, 7.19, 25.95], [-8.97, 12.12, 24.72], [-1.49, 5.95, 23.51], [-1.49, 8.43, 23.52], [-8.99, 9.66, 23.52], [-8.88, 12.12, 22.22], [-0.11, 4.67, 20.96], [-2.76, 4.85, 21.03], [-1.38, 7.2, 21.03], [-8.47, 11.53, 19.81]], "largest_force_eV_per_A": 0.024}, "run_times": ["structure search with the learned potential PET-MAD and D3 (150 atoms): 386 s on 16 vCPUs (AMD EPYC).", "r²SCAN+rVV10 relaxation of a slab in our DFT code, 6 runs (70 to 150 atoms): 71 to 607 s each on 16 vCPUs (Intel Xeon).", "r²SCAN+rVV10 single point of a slab in our DFT code, 5 runs (70 to 150 atoms): 37 to 656 s each on 16 vCPUs (Intel Xeon)."]}